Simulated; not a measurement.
{"formula": "MgPd6Pt", "space_group": "Fm-3m", "property": "optical response and colour of a metal", "method": {"name": "r²SCAN", "program": "dft", "known_error": "In our tests on 21 metals, its reflectance near 633 nm missed the measured one by 4 percentage points in the median, but by 19 to 28 in copper, TiN and AuAl₂, and in an earlier test by 38 in VN."}, "notes": ["The spectrum is that of independent particles, without local fields or spin–orbit coupling. The free electrons' damping isn't calculated, but taken as 0.1 eV. The transitions between bands are smeared by 0.1 eV, and their lifetimes, which would smooth peaks and dips, are left out.", "A reflectance is a flat surface's at normal incidence, and the colour is that of its mirror reflection in daylight. They and ε are means over polarisations. The film is free-standing and has that mean ε, and the sunlight is AM1.5G. The sphere is far smaller than the wavelength, and a value for a range is a mean over photon energy.", "The lowest plasmon is taken as the first energy at which ε₁ rises through zero with an ε₂ under 2, or under 5 if that zero is sharp. The strongest peak of energy loss can lie far higher. Over 8 eV ε₁ often grazes zero, so the plasmon can be many eV wide, and another zero could have counted. Its energy hasn't been tested against measurement."], "structure": {"cell": {"a": 7.825}, "sites": [["Mg", "4a", 0, 0, 0], ["Pd", "24d", 0, 0.25, 0.25], ["Pt", "4b", 0.5, 0.5, 0.5]], "relaxed_in": "r²SCAN", "starting_structure": "a guess, made by putting other elements into another crystal's structure, and relaxing or resizing it with learned potentials"}, "values": {"unscreened_plasma_energy_of_free_electrons_eV": 5.82, "lowest_plasmon_eV": 23.83, "interband_onset_eV": null, "reflectance_percent": {"450 nm": 61, "550 nm": 69, "633 nm": 74, "650 nm": 75}, "permittivity_at_633_nm": {"ε1": -15, "ε2": 13}, "interband_ε2": {"0.5 eV": 111, "0.75 eV": 60, "1 eV": 41, "1.25 eV": 29, "1.5 eV": 20, "2 eV": 13, "3 eV": 9.2, "5 eV": 5.1}, "plasmonic_quality_−ε1/ε2_at_633_nm": 1.2, "colour_CIELAB": {"L*": 86, "a*": 1, "b*": 7, "C*": 7}, "sunlight_absorbed_by_an_opaque_piece_percent": 24, "daylight_through_a_10_nm_film_percent": 30, "absorption_of_a_small_sphere_in_water_um2_per_um3": {"400 to 700 nm": 19, "700 to 1350 nm": 2.6}, "mean_interband_ε2_from_800_to_2500_nm": 46}, "ground_state": {"method": "r²SCAN", "program": "dft", "energy_above_hull_meV_per_atom": 0, "magnetic_order": "none"}, "notes_on_the_results": {"notes": ["The DFT code found the electrons' ground state again for the spectrum, with its own PAW datasets, at the structure that an earlier build had relaxed. The spectrum's ε₁ includes, at each photon energy, the part from the empty bands above those that are summed, and from the atoms' cores where their datasets allow that.", "The mean ε₁ first rises through zero at 7.11 eV, but with an ε₂ of 2.5 that is too damped to count as a plasmon. With such a loss a zero counts only if its width is under a fifth of its energy, and this one's width is 2.91 eV. The lowest zero that is sharp, or has little loss, is the plasmon at 23.83 eV.", "The mean ε₂ of the transitions between bands is already over 1 at 0.3 eV, the lowest energy that is looked at, so no onset is given. A clear window, in which it stays under 1 just above the plasmon, is looked for only where the plasmon lies under 5 eV.", "The absorption of a small sphere of it in water has no strong, clear peak between 0.5 and 5 eV, but rises to 89 μm² per μm³ by 5 eV. The sphere's plasmon needs ε₁ near −3.5 and a small ε₂."]}, "run_times": {"this_property": ["r²SCAN single point with independent-particle optics (8 atoms, 8×8×8 k-mesh, 73 empty bands, k·p interpolation between the k-points): 27 s on 16 vCPUs (Intel Xeon)."]}}